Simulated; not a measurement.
{"formula": "V3Ge", "space_group": "Pm-3n", "property": "relaxed structure and ground state", "method": {"name": "vdW-DF3-opt2", "program": "VASP 6.6.1", "in_general": "The crystal is relaxed with density functional theory in VASP, a plane-wave PAW code, using vdW-DF3-opt2, a nonlocal van der Waals functional, with spin. DFT starts from a learned potential's guess (PET-MAD or PET-OMat) where that lies near the starting structure, and from the starting structure too where the guess goes far. A few collinear magnetic orders are tried wherever a moment survives, and the relaxation keeps the starting symmetry unless such an order lowers it. All this is at 0 K, for perfectly ordered crystals, without zero-point energy, spin–orbit coupling or a Hubbard U. VASP gives the energies, forces and stresses, and our own optimiser moves the atoms and the cell, with the stress corrected for the finite cutoff."}, "values": {"volume_Å3_per_atom": 13.19, "density_g_per_cm3": 7.1, "formation_energy_eV_per_atom": -0.343, "band_gap_eV": 0.0, "magnetic_order": "none"}, "structure": {"cell": {"a": 4.725}, "sites": [["V", "6c", 0.25, 0, 0.5], ["Ge", "2a", 0, 0, 0]], "relaxed_in": "vdW-DF3-opt2", "starting_structure": "a measured one from the Crystallography Open Database", "before_relaxation": {"space_group": "Pm-3n", "cell": {"a": 4.775}, "sites": [["V", "6c", 0.25, 0, 0.5], ["Ge", "2a", 0, 0, 0]]}}, "measured": ["Measured at an unlisted temperature: a = 4.775 Å (Soviet Physics - Solid State (New York) 20, 2090, 1978; COD 1538974). The relaxed volume is 3.1% smaller."], "notes_on_the_results": {"notes": ["Relaxed V₃Ge: space group Pm-3n, 8 atoms in the primitive cell, 13.19 Å³ per atom, 7.10 g/cm³", "Neighbours: V has 10 V (2 at 2.36 and 8 at 2.89 Å) and 4 Ge at 2.64 Å. Ge has 12 V at 2.64 Å [icosahedron].", "Formation energy: −0.343 eV per atom, from bcc V (space group Im-3m) and Ge (space group Fd-3m).", "Magnetism: no moments. No lower state came from starting with parallel or opposed spins. The first, coarse run had moments, which died in the relaxation.", "Band gap (vdW-DF3-opt2): none, so it is a metal. The density of states at the Fermi level, averaged over about 0.1 eV, is 1.88 per eV per atom."]}, "run_times": {"this_calculation": ["VASP, vdW-DF3-opt2 single point, 8 runs (8 atoms): from 31 s (256 k-points, light settings) to 2.1 min (256 k-points, spin-polarised, light settings) on 16 vCPUs, summing to 8.7 min.", "VASP, vdW-DF3-opt2 single point, 3 runs (16 atoms, 128 k-points, spin-polarised, light settings): 3.9 to 4.8 min each on 32 vCPUs, summing to 13 min.", "The learned potential PET-OMat, finite-difference Hessian to precondition DFT's relaxation, 2 runs (8 atoms): 9 s each on 4 vCPUs (AMD EPYC).", "VASP, vdW-DF3-opt2 relaxation, 2 runs (8 atoms, 256 k-points, spin-polarised, 3 steps): 4.3 to 28 min each on 16 vCPUs (AMD EPYC).", "VASP, vdW-DF3-opt2 single point with band energies (8 atoms, 500 k-points, bands at 72 k-points): 2.0 min on 16 vCPUs (AMD EPYC).", "Together these used 18 vCPU-hours."]}}